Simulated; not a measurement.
{"formula": "V12IrGe3", "space_group": "Pmmm", "property": "optical response and colour of a metal", "method": {"name": "r²SCAN", "program": "dft", "known_error": "In our tests on 21 metals, its reflectance near 633 nm missed the measured one by 4 percentage points in the median, but by 19 to 28 in copper, TiN and AuAl₂, and in an earlier test by 38 in VN."}, "notes": ["The spectrum is that of independent particles, without local fields or spin–orbit coupling. The free electrons' damping isn't calculated, but taken as 0.1 eV. The transitions between bands are smeared by 0.1 eV, and their lifetimes, which would smooth peaks and dips, are left out.", "A reflectance is a flat surface's at normal incidence, and the colour is that of its mirror reflection in daylight. They and ε are means over polarisations. The film is free-standing and has that mean ε, and the sunlight is AM1.5G. The sphere is far smaller than the wavelength, and a value for a range is a mean over photon energy.", "The lowest plasmon is taken as the first energy at which ε₁ rises through zero with an ε₂ under 2, or under 5 if that zero is sharp. The strongest peak of energy loss can lie far higher. Over 8 eV ε₁ often grazes zero, so the plasmon can be many eV wide, and another zero could have counted. Its energy hasn't been tested against measurement."], "structure": {"cell": {"a": 4.739, "b": 4.736, "c": 9.486}, "sites": [["V", "2m", 0, 0.2517, 0], ["V", "2n", 0, 0.2474, 0.5], ["V", "2s", 0.5, 0, 0.1193], ["V", "2s", 0.5, 0, 0.37], ["V", "4x", 0.2517, 0.5, 0.2498], ["Ir", "1f", 0.5, 0.5, 0], ["Ge", "1h", 0.5, 0.5, 0.5], ["Ge", "2q", 0, 0, 0.2516]], "relaxed_in": "r²SCAN", "starting_structure": "a calculated one from the Alexandria database"}, "values": {"unscreened_plasma_energy_of_free_electrons_eV": 2.34, "least_unscreened_plasma_energy_over_polarisations_eV": 2.15, "polarisation_of_plasmon_and_onset": "along a", "lowest_plasmon_eV": 20.6, "interband_onset_eV": null, "reflectance_percent": {"450 nm": 59, "550 nm": 63, "633 nm": 63, "650 nm": 64}, "permittivity_at_633_nm": {"ε1": -4.4, "ε2": 32}, "interband_ε2": {"0.5 eV": 118, "0.75 eV": 63, "1 eV": 54, "1.25 eV": 50, "1.5 eV": 46, "2 eV": 31, "3 eV": 19, "5 eV": 10}, "plasmonic_quality_−ε1/ε2_at_633_nm": 0.14, "colour_CIELAB": {"L*": 83, "a*": 0, "b*": 3, "C*": 3}, "sunlight_absorbed_by_an_opaque_piece_percent": 35, "daylight_through_a_10_nm_film_percent": 14, "width_of_hyperbolic_range_eV": 0.0, "absorption_of_a_small_sphere_in_water_um2_per_um3": {"400 to 700 nm": 11, "700 to 1350 nm": 3.0}, "mean_interband_ε2_from_800_to_2500_nm": 60}, "ground_state": {"method": "r²SCAN", "program": "dft", "energy_above_hull_meV_per_atom": 4, "magnetic_order": "none"}, "notes_on_the_results": {"notes": ["The free electrons' plasma energy is 2.34 eV (2.4 along a, 2.4 along b and 2.2 along c). The plasmon is given for light polarised along a, where the crystal conducts best. That polarisation's ε₁ first rises through zero at 0.34 eV, but with an ε₂ of 163 that is too damped to count as a plasmon. The lowest zero that is sharp, or has little loss, is the plasmon at 20.60 eV.", "For light polarised along a, the ε₂ of the transitions between bands is already over 1 at 0.3 eV, the lowest energy that is looked at, so no onset is given. A clear window, in which it stays under 1 just above the plasmon, is looked for only where the plasmon lies under 5 eV.", "The absorption of a small sphere of it in water has no strong, clear peak between 0.5 and 5 eV, but rises to 53 μm² per μm³ by 5 eV. The sphere's plasmon needs ε₁ near −3.5 and a small ε₂.", "From 1.36 eV to 1.60 eV, ε₁ is negative for one polarisation and positive for another, and that is the widest of several such stretches. But to count as hyperbolic it has to be larger in size than ε₂ in both, and no such range is 0.05 eV wide. Within that stretch it comes nearest at 1.51 eV, where ε is −3.5 + 42i along a, 3.8 + 47i along b and 0.94 + 49i along c."]}, "run_times": {"this_property": ["r²SCAN single point with independent-particle optics (16 atoms, 294 k-points, 147-point k-mesh for the optics, 241 bands, k·p interpolation between the k-points): 2.9 min on 4 vCPUs (AMD EPYC)."]}}